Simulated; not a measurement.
{"formula": "RbGeH3", "space_group": "P2_1/m", "property": "orbital make-up of the electronic states", "method": {"name": "r²SCAN, with Löwdin's projections of the states", "program": "our DFT code", "known_error": "In our tests on 61 crystals, our DFT code and VASP agreed within 0.05 eV on a centre and 1 point on a share nine times in ten, but another choice of orbitals often changes a share by 10 to 60% of itself, and typically moves a centre by 0.1 eV, or by 0.3 for an early metal's d and 0.7 for a metal's p."}, "notes": ["Our DFT code projects the states on free atoms' orbitals, made orthogonal by Löwdin's method, and our own script averages over energy, so counts and shares are approximate.", "A shell's centre is the mean energy of the middle 80% of its filled states, over all its element's atoms, and its marks are the means around their 10% and 90% points. Its count includes its share of the bonds, so a formally empty shell has one too.", "Energies are from the valence-band top, and states are counted down to −12 eV, or −17 for Rb 4p, Ge 4s and Ge 4p. A shell may have gaps between its marks, so its centre is a mean and needn't be a level. Weight in a distant band can pull a mark far out, and the centre too.", "The shares of the highest filled and the lowest empty state are means over any states that are degenerate with them. Those within 0.3 eV can differ, since a flatter band nearby can outweigh that state.", "The rest of the states lies in shells that aren't named, such as most elements' outer s, or in no orbital, as between the atoms. Most metals' empty p shells aren't projected on, so their neighbours' counts and shares take in part of that weight.", "These states are calculated without spin–orbit coupling, which would split Rb 4p.", "The remaining notes are on the crystal's structure and ground state.", "The gap in r²SCAN is typically 20 to 30% too narrow, by our tests."], "values": {"filled_shells": {"Rb 4p": {"electrons_per_atom": 6.0, "centre_eV": -10.96, "lower_mark_eV": -11.1, "upper_mark_eV": -10.8}, "Ge 4s": {"electrons_per_atom": 1.5, "centre_eV": -7.0, "lower_mark_eV": -9.0, "upper_mark_eV": -0.6}, "Ge 4p": {"electrons_per_atom": 2.8, "centre_eV": -2.24, "lower_mark_eV": -3.8, "upper_mark_eV": -0.5}, "H 1s": {"electrons_per_atom": 1.1, "centre_eV": -4.13, "lower_mark_eV": -8.8, "upper_mark_eV": -2.0}}, "shares_within_0.3_eV_of_the_valence_band_top_percent": {"Ge 4p": 59, "Ge 4s": 24, "H 1s": 13, "the rest": 4}, "shares_within_0.3_eV_of_the_conduction_band_bottom_percent": {"Ge 4p": 48, "H 1s": 23, "Ge 4s": 2, "the rest": 27}, "shares_of_the_highest_filled_state_percent": {"Ge 4p": 60, "Ge 4s": 25, "H 1s": 12, "the rest": 3}, "shares_of_the_lowest_empty_state_percent": {"Ge 4p": 53, "H 1s": 22, "Ge 4s": 1, "the rest": 24}}, "structure": {"cell": {"a": 4.961, "b": 5.593, "c": 7.283, "beta": 110.74}, "sites": [["Rb", "2e", 0.1387, 0.25, 0.2508], ["Ge", "2e", 0.3828, 0.25, 0.8187], ["H", "2e", 0.7129, 0.25, 0.8377], ["H", "4f", 0.3061, 0.0434, 0.6553]], "relaxed_in": "r²SCAN", "starting_structure": "a calculated one, made by putting other elements into a structure from the Materials Project or the Crystallography Open Database and relaxing it with the learned potential PET-OMat"}, "ground_state": {"method": "r²SCAN", "program": "our DFT code", "energy_above_hull_meV_per_atom": 0, "magnetic_order": "none"}, "notes_on_the_results": {"notes": ["The highest energy at which Rb 4p holds most of the states is −10.82 eV, and the next band begins 1.60 eV above that."]}, "run_times": {"this_property": ["Our DFT code, r²SCAN single point with density of states (10 atoms, 120 k-points, 960-point k-mesh for the density of states): 18 s on 16 vCPUs (AMD EPYC)."]}}